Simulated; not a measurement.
{"formula": "MgHgSe2", "space_group": "Pna2_1", "property": "infrared spectrum", "method": {"name": "r²SCAN+rVV10, from the harmonic vibrations at Γ and the Born charges, with the response to a field in r²SCAN", "program": "dft", "known_error": "In our tests of r²SCAN on 200 measured infrared and Raman lines of 41 crystals, half of the frequencies were within 1.6% and nine in ten within 7%, soft ones worst, but no intensity was compared with a measurement."}, "notes": ["By symmetry, the optical modes are 12A2, seen in Raman spectra alone; and 11A1 + 11B1 + 11B2, seen in both Raman and infrared spectra.", "Only a few kinds of bond are examined in naming a mode's motion, so it may also stretch others.", "The lines are at their harmonic, transverse frequencies. Stability away from Γ wasn't calculated. Intensities are areas, averaged over directions and for a mole of the formula as it's written. A relative one has the largest as 100, and is null where symmetry forbids the line. Brackets give the direction of the field that is absorbed. Only the main shares of the kinetic energy are given.", "The values leave out spin–orbit coupling.", "The remaining notes are on the crystal's structure and ground state.", "The gap in r²SCAN+rVV10 is typically 20 to 30% too narrow, by our tests."], "caution": "Some of these results are doubtful; see the notes after them.", "structure": {"cell": {"a": 7.405, "b": 8.5, "c": 6.979}, "sites": [["Mg", "4a", 0.084, 0.1243, 0], ["Hg", "4a", 0.0863, 0.6238, 0.0024], ["Se", "4a", 0.0766, 0.119, 0.3673], ["Se", "4a", 0.0884, 0.6323, 0.3841]], "relaxed_in": "r²SCAN+rVV10", "starting_structure": "a calculated one from the Alexandria database"}, "values": {"infrared_active_lines": 33, "strongest_line_cm-1": 291, "its_intensity_km_per_mol": 150, "total_intensity_km_per_mol": 937, "highest_polar_longitudinal_frequency_cm-1": 316, "lines": [{"frequency_cm-1": 22, "symmetry": "A1 (∥ c)", "relative_intensity": 0, "raman_active": true, "kinetic_energy": "Hg 81%, Se 18%"}, {"frequency_cm-1": 24, "symmetry": "B1 (∥ a)", "relative_intensity": 0, "raman_active": true, "kinetic_energy": "Hg 73%, Se 24%"}, {"frequency_cm-1": 25, "symmetry": "A2", "relative_intensity": null, "raman_active": true, "kinetic_energy": "Hg 78%, Se 20%"}, {"frequency_cm-1": 27, "symmetry": "A1 (∥ c)", "relative_intensity": 1, "raman_active": true, "kinetic_energy": "Hg 78%, Se 19%"}, {"frequency_cm-1": 32, "symmetry": "A2", "relative_intensity": null, "raman_active": true, "kinetic_energy": "Hg 79%, Se 19%"}, {"frequency_cm-1": 35, "symmetry": "B2 (∥ b)", "relative_intensity": 1, "raman_active": true, "kinetic_energy": "Hg 83%, Se 16%"}, {"frequency_cm-1": 43, "symmetry": "B1 (∥ a)", "relative_intensity": 0, "raman_active": true, "kinetic_energy": "Hg 71%, Se 24%"}, {"frequency_cm-1": 44, "symmetry": "B2 (∥ b)", "relative_intensity": 0, "raman_active": true, "kinetic_energy": "Hg 77%, Se 19%"}, {"frequency_cm-1": 47, "symmetry": "A2", "relative_intensity": null, "raman_active": true, "kinetic_energy": "Hg 74%, Se 21%"}, {"frequency_cm-1": 55, "symmetry": "B1 (∥ a)", "relative_intensity": 11, "raman_active": true, "kinetic_energy": "Se 53%, Hg 30%, Mg 18%"}, {"frequency_cm-1": 59, "symmetry": "A1 (∥ c)", "relative_intensity": 7, "raman_active": true, "kinetic_energy": "Se 61%, Mg 20%, Hg 18%"}, {"frequency_cm-1": 70, "symmetry": "A1 (∥ c)", "relative_intensity": 5, "raman_active": true, "kinetic_energy": "Se 66%, Mg 21%"}, {"frequency_cm-1": 75, "symmetry": "A2", "relative_intensity": null, "raman_active": true, "kinetic_energy": "Se 74%, Mg 24%"}, {"frequency_cm-1": 76, "symmetry": "B2 (∥ b)", "relative_intensity": 8, "raman_active": true, "kinetic_energy": "Se 54%, Hg 28%, Mg 18%"}, {"frequency_cm-1": 110, "symmetry": "B1 (∥ a)", "relative_intensity": 2, "raman_active": true, "kinetic_energy": "Se 63%, Hg 26%"}, {"frequency_cm-1": 111, "symmetry": "A2", "relative_intensity": null, "raman_active": true, "kinetic_energy": "Se 63%, Hg 25%"}, {"frequency_cm-1": 132, "symmetry": "B2 (∥ b)", "relative_intensity": 38, "raman_active": true, "kinetic_energy": "Se 67%, Hg 26%", "motion": "stretches Hg–Se"}, {"frequency_cm-1": 134, "symmetry": "A1 (∥ c)", "relative_intensity": 22, "raman_active": true, "kinetic_energy": "Se 64%, Hg 29%", "motion": "stretches Hg–Se"}, {"frequency_cm-1": 135, "symmetry": "A2", "relative_intensity": null, "raman_active": true, "kinetic_energy": "Se 85%", "motion": "stretches Hg–Se"}, {"frequency_cm-1": 138, "symmetry": "B1 (∥ a)", "relative_intensity": 6, "raman_active": true, "kinetic_energy": "Se 73%, Hg 20%", "motion": "stretches Hg–Se"}, {"frequency_cm-1": 149, "symmetry": "B2 (∥ b)", "relative_intensity": 0, "raman_active": true, "kinetic_energy": "Se 71%, Hg 20%", "motion": "stretches Hg–Se"}, {"frequency_cm-1": 150, "symmetry": "A1 (∥ c)", "relative_intensity": 2, "raman_active": true, "kinetic_energy": "Se 85%", "motion": "stretches Hg–Se"}, {"frequency_cm-1": 155, "symmetry": "A2", "relative_intensity": null, "raman_active": true, "kinetic_energy": "Se 85%", "motion": "stretches Hg–Se"}, {"frequency_cm-1": 155, "symmetry": "B1 (∥ a)", "relative_intensity": 3, "raman_active": true, "kinetic_energy": "Se 86%", "motion": "stretches Hg–Se"}, {"frequency_cm-1": 160, "symmetry": "B1 (∥ a)", "relative_intensity": 44, "raman_active": true, "kinetic_energy": "Se 87%", "motion": "stretches Hg–Se"}, {"frequency_cm-1": 161, "symmetry": "B2 (∥ b)", "relative_intensity": 0, "raman_active": true, "kinetic_energy": "Se 99%", "motion": "stretches Hg–Se"}, {"frequency_cm-1": 162, "symmetry": "A1 (∥ c)", "relative_intensity": 28, "raman_active": true, "kinetic_energy": "Se 85%", "motion": "stretches Hg–Se"}, {"frequency_cm-1": 163, "symmetry": "A2", "relative_intensity": null, "raman_active": true, "kinetic_energy": "Se 87%", "motion": "stretches Hg–Se"}, {"frequency_cm-1": 163, "symmetry": "A1 (∥ c)", "relative_intensity": 2, "raman_active": true, "kinetic_energy": "Se 98%", "motion": "stretches Hg–Se"}, {"frequency_cm-1": 165, "symmetry": "B2 (∥ b)", "relative_intensity": 5, "raman_active": true, "kinetic_energy": "Se 92%", "motion": "stretches Hg–Se"}, {"frequency_cm-1": 171, "symmetry": "A2", "relative_intensity": null, "raman_active": true, "kinetic_energy": "Se 89%", "motion": "stretches Hg–Se"}, {"frequency_cm-1": 173, "symmetry": "B2 (∥ b)", "relative_intensity": 4, "raman_active": true, "kinetic_energy": "Se 92%", "motion": "stretches Hg–Se"}, {"frequency_cm-1": 178, "symmetry": "B1 (∥ a)", "relative_intensity": 1, "raman_active": true, "kinetic_energy": "Se 94%", "motion": "stretches Hg–Se"}, {"frequency_cm-1": 270, "symmetry": "A1 (∥ c)", "relative_intensity": 59, "raman_active": true, "kinetic_energy": "Mg 88%", "motion": "stretches Mg–Se"}, {"frequency_cm-1": 274, "symmetry": "B2 (∥ b)", "relative_intensity": 64, "raman_active": true, "kinetic_energy": "Mg 87%", "motion": "stretches Mg–Se"}, {"frequency_cm-1": 279, "symmetry": "B1 (∥ a)", "relative_intensity": 0, "raman_active": true, "kinetic_energy": "Mg 81%, Se 19%", "motion": "stretches Mg–Se"}, {"frequency_cm-1": 280, "symmetry": "A2", "relative_intensity": null, "raman_active": true, "kinetic_energy": "Mg 79%, Se 21%", "motion": "stretches Mg–Se"}, {"frequency_cm-1": 280, "symmetry": "B2 (∥ b)", "relative_intensity": 53, "raman_active": true, "kinetic_energy": "Mg 83%, Se 17%", "motion": "stretches Mg–Se"}, {"frequency_cm-1": 281, "symmetry": "A2", "relative_intensity": null, "raman_active": true, "kinetic_energy": "Mg 78%, Se 22%", "motion": "stretches Mg–Se"}, {"frequency_cm-1": 282, "symmetry": "A1 (∥ c)", "relative_intensity": 92, "raman_active": true, "kinetic_energy": "Mg 75%, Se 25%", "motion": "stretches Mg–Se"}, {"frequency_cm-1": 287, "symmetry": "B2 (∥ b)", "relative_intensity": 32, "raman_active": true, "kinetic_energy": "Mg 81%, Se 19%", "motion": "stretches Mg–Se"}, {"frequency_cm-1": 287, "symmetry": "B1 (∥ a)", "relative_intensity": 30, "raman_active": true, "kinetic_energy": "Mg 82%, Se 18%", "motion": "stretches Mg–Se"}, {"frequency_cm-1": 288, "symmetry": "A1 (∥ c)", "relative_intensity": 0, "raman_active": true, "kinetic_energy": "Mg 76%, Se 24%", "motion": "stretches Mg–Se"}, {"frequency_cm-1": 291, "symmetry": "B1 (∥ a)", "relative_intensity": 100, "raman_active": true, "kinetic_energy": "Mg 82%, Se 18%", "motion": "stretches Mg–Se"}, {"frequency_cm-1": 293, "symmetry": "A2", "relative_intensity": null, "raman_active": true, "kinetic_energy": "Mg 87%", "motion": "stretches Mg–Se"}]}, "ground_state": {"method": "r²SCAN+rVV10", "program": "dft", "energy_above_hull_meV_per_atom": 37, "magnetic_order": "none"}, "notes_on_the_results": {"notes": ["The second strongest line, at 282 cm⁻¹, is 92% as strong as the strongest, so a small error could make them change places.", "The Born charges, as means over directions and each element's atoms, are 1.93 for Mg, 2.57 for Hg and −2.25 for Se."]}, "run_times": {"this_property": ["r²SCAN+rVV10 finite-difference Γ-point phonons with their ground state (16 atoms, 54 k-points): 12 min on 16 vCPUs (Intel Xeon).", "r²SCAN DFPT permittivity and Born charges with their ground state (16 atoms, 54 k-points, 128-point k-mesh for the density and further k-points of its own for the field's response): 5.5 min on 16 vCPUs (Intel Xeon).", "Together these used 4.6 vCPU-hours."]}}